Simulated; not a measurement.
{"formula": "BiGeTe3", "space_group": "P-31m", "property": "Seebeck coefficient against doping and temperature", "of": {"carriers": "holes"}, "method": {"name": "Boltzmann equation at a constant relaxation time, on r²SCAN's bands with spin–orbit coupling and without rVV10", "program": "The DFT code and BoltzTraP2 26.3.1", "known_error": "In our tests on six undoped semimetals at 300 K, it had the wrong sign in four, and missed the measured coefficients by 9 to 177 μV/K. In later tests with the DFT code on ScAs and WSi₂, whose bands overlap by over 1 eV, it had the right signs, and missed their small coefficients by up to 7 μV/K. In our tests on 18 doped crystals with gaps under 1 eV in r²SCAN, it missed 76 measured coefficients by 24 μV/K in the median, and nine in ten by under 100."}, "notes": ["BoltzTraP2 interpolated the bands from 115 k-points that symmetry leaves distinct, and misses further points near the edges by about 2 meV.", "The undoped values hang on the gap, and the coefficient above all on the assumption that electrons and holes have the same relaxation time.", "Each mass is that of one parabolic band with as many holes and the same conductivity or Seebeck coefficient. Those are of the holes alone, and count the undoped crystal's own among them.", "The values without an axis are for grains of all orientations side by side.", "While one sign of carrier conducts, the coefficient depends on how the relaxation time changes with energy, and not on its length. The second set of values has scattering in proportion to the density of states, which in doped crystals missed measurements by more, nearly always falling short, and sometimes had the wrong sign.", "Doping only moves the Fermi level in the static crystal's bands, which is crude at 10²¹ per cm³. Phonon drag and polarons are left out, and whether the crystal can be so doped or so heated isn't calculated.", "The remaining notes are on the crystal's structure and ground state.", "Without spin–orbit coupling, the gap in r²SCAN+rVV10 of a compound of Pb, Bi or Po can be far wider than the real one, as it is in PbTe and Bi₂Te₃.", "With spin–orbit coupling a gap in r²SCAN+rVV10 is usually too narrow, so it needn't be nearer the real one than the gap without."], "caution": "Some of these results are doubtful; see the notes after them.", "values": {"net_doping_per_cm3": [1e+18, 1e+19, 1e+20, 1e+21], "seebeck_coefficient_microvolt_per_K": {"300 K": [109, 203, 112, 41], "600 K": [-40, 171, 184, 71], "900 K": [-45, 30, 215, 95]}, "seebeck_coefficient_with_scattering_by_density_of_states_microvolt_per_K": {"300 K": [-56, -60, 47, 6], "600 K": [-54, -71, 3, 18], "900 K": [-47, -55, -41, 26]}, "seebeck_coefficient_by_axis_microvolt_per_K": {"a": {"300 K": [56, 213, 120, 41], "600 K": [-79, 138, 191, 70], "900 K": [-70, -1, 214, 94]}, "c": {"300 K": [221, 190, 96, 40], "600 K": [120, 250, 169, 72], "900 K": [53, 133, 216, 97]}}, "conductivity_over_relaxation_time_1e18_per_ohm_m_s": {"300 K": [0.17, 0.71, 5.9, 48], "600 K": [0.82, 0.93, 5.7, 46], "900 K": [2.3, 2.2, 5.6, 43]}, "conductivity_over_relaxation_time_by_axis_1e18_per_ohm_m_s": {"a": {"300 K": [0.17, 0.61, 5.9, 51], "600 K": [1.0, 0.98, 5.8, 49], "900 K": [2.7, 2.5, 5.8, 45]}, "c": {"300 K": [0.16, 0.91, 6.1, 40], "600 K": [0.48, 0.83, 5.6, 40], "900 K": [1.4, 1.5, 5.2, 38]}}, "undoped_seebeck_coefficient_microvolt_per_K": {"300 K": -81, "600 K": -67, "900 K": -53}, "undoped_seebeck_coefficient_with_scattering_by_density_of_states_microvolt_per_K": {"300 K": -57, "600 K": -51, "900 K": -46}, "undoped_seebeck_coefficient_by_axis_microvolt_per_K": {"a": {"300 K": -122, "600 K": -101, "900 K": -77}, "c": {"300 K": 81, "600 K": 86, "900 K": 42}}, "undoped_conductivity_over_relaxation_time_1e18_per_ohm_m_s": {"300 K": 0.18, "600 K": 0.86, "900 K": 2.3}, "undoped_conductivity_over_relaxation_time_by_axis_1e18_per_ohm_m_s": {"a": {"300 K": 0.21, "600 K": 1.1, "900 K": 2.7}, "c": {"300 K": 0.11, "600 K": 0.46, "900 K": 1.4}}, "undoped_carriers_of_each_sign_per_cm3": {"300 K": 3.6e+17, "600 K": 3.4e+18, "900 K": 1.3e+19}, "fermi_level_below_the_valence_band_top_eV": {"300 K": [0.0, 0.07, 0.17, 0.43], "600 K": [-0.05, 0.0, 0.14, 0.41], "900 K": [-0.08, -0.05, 0.1, 0.39]}, "conductivity_mass_in_electron_masses": {"300 K": [0.27, 0.4, 0.47, 0.59], "600 K": [0.44, 0.45, 0.5, 0.61], "900 K": [0.51, 0.51, 0.53, 0.66]}, "seebeck_mass_in_electron_masses": {"300 K": [0.22, 0.48, 0.89, 1.4], "600 K": [0.69, 0.74, 0.91, 1.2], "900 K": [0.9, 0.91, 0.98, 1.1]}, "highest_power_factor_over_relaxation_time_1e10_W_per_m_K2_s": {"300 K": 7.9, "600 K": 24, "900 K": 42}, "doping_at_that_power_factor_per_cm3": {"300 K": 1e+21, "600 K": 7e+20, "900 K": 6e+20}, "seebeck_coefficient_at_that_power_factor_microvolt_per_K": {"300 K": 41, "600 K": 84, "900 K": 126}, "with_a_coefficient_of_at_least_100_microvolt_per_K": {"highest_power_factor_over_relaxation_time_1e10_W_per_m_K2_s": {"300 K": 7.5, "600 K": 23}, "doping_at_that_power_factor_per_cm3": {"300 K": 1e+20, "600 K": 4e+20}, "seebeck_coefficient_at_that_power_factor_microvolt_per_K": {"300 K": 108, "600 K": 101}}, "gap_of_these_bands_eV": 0.02}, "structure": {"cell": {"a": 7.359, "c": 7.258}, "sites": [["Bi", "2c", "1/3", "2/3", 0], ["Ge", "2e", 0, 0, 0.1661], ["Te", "6k", 0.3349, 0, 0.277]], "relaxed_in": "r²SCAN+rVV10", "starting_structure": "a calculated one, made by putting other elements into a structure from the Materials Project or the Crystallography Open Database and relaxing it with the learned potential PET-OMat"}, "ground_state": {"method": "r²SCAN+rVV10", "program": "dft", "energy_above_hull_meV_per_atom": 0, "magnetic_order": "none"}, "notes_on_the_results": {"notes": ["The undoped crystal's own electrons and holes change the coefficient by 10 μV/K or more up to 10¹⁸ per cm³ at 300 K, up to 10¹⁹ at 600 K and up to 10²⁰ at 900 K, and the second set's often at heavier doping and lower temperature too. Those values, of which some even have their sign reversed, hang on the gap, and on giving electrons and holes the same relaxation time. r²SCAN usually makes a gap too narrow. HSE06 gives these bands a gap of 0.08 eV.", "The bands have a gap of 0.02 eV, against a gap of 0.50 eV without spin–orbit coupling. A narrow gap or an overlap can change much with the method, and these results with it.", "Within 0.3 eV of their top, the valence bands have maxima at A (one valley). Valleys with a barrier of under 15 meV between them count as one.", "The highest power factor is sought among the dopings of 10¹⁷ to 10²¹ per cm³ that give the coefficient the carriers' own sign, and leave the Fermi level within 0.5 eV of the gap. At 300 K it is still rising at one of those limits. At 300 and 600 K its coefficient is under 100 μV/K in size, so the carriers' own conduction of heat would leave a poor thermoelectric."]}, "run_times": {"this_property": ["r²SCAN single point, 2 runs (10 atoms): 6 s (36 k-points) and 9 s (5×5×5 k-mesh) on 4 vCPUs (AMD EPYC).", "r²SCAN single point with band energies (10 atoms, 81 k-points, bands at 66 k-points): 9 s on 16 vCPUs (AMD EPYC).", "r²SCAN single point with band energies, 2 runs (10 atoms, 81 k-points): 10 s (bands at 22 k-points) and 10 s (bands at 21 k-points) on 4 vCPUs (AMD EPYC).", "r²SCAN+SOC single point with band energies, 4 runs (10 atoms, 4×4×4 k-mesh): from 14 s (bands at 6 k-points) to 40 s (bands at 98 k-points) on 16 vCPUs (AMD EPYC), summing to 94 s.", "BoltzTraP2, band interpolation and Boltzmann transport (10 atoms, 8 bands, 115 irreducible k-points): 5 s on 4 vCPUs (AMD EPYC).", "BoltzTraP2, band interpolation and search for valleys (10 atoms, 8 bands, 115 irreducible k-points): 4 s on 4 vCPUs (AMD EPYC).", "Together these used 30 vCPU-minutes."]}}